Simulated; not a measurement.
{"formula": "W4Rh5Cu", "space_group": "Pmmm", "property": "optical response and colour of a metal", "method": {"name": "r²SCAN", "program": "dft", "known_error": "In our tests on 21 metals, its reflectance near 633 nm missed the measured one by 4 percentage points in the median, but by 19 to 28 in copper, TiN and AuAl₂, and in an earlier test by 38 in VN."}, "notes": ["The spectrum is that of independent particles, without local fields or spin–orbit coupling. The free electrons' damping isn't calculated, but taken as 0.1 eV. The transitions between bands are smeared by 0.1 eV, and their lifetimes, which would smooth peaks and dips, are left out.", "A reflectance is a flat surface's at normal incidence, and the colour is that of its mirror reflection in daylight. They and ε are means over polarisations. The film is free-standing and has that mean ε, and the sunlight is AM1.5G. The sphere is far smaller than the wavelength, and a value for a range is a mean over photon energy.", "The lowest plasmon is taken as the first energy at which ε₁ rises through zero with an ε₂ under 2, or under 5 if that zero is sharp. The strongest peak of energy loss can lie far higher. Over 8 eV ε₁ often grazes zero, so the plasmon can be many eV wide, and another zero could have counted. Its energy hasn't been tested against measurement."], "structure": {"cell": {"a": 2.737, "b": 3.835, "c": 13.615}, "sites": [["W", "2q", 0, 0, 0.1011], ["W", "2q", 0, 0, 0.3056], ["Rh", "1f", 0.5, 0.5, 0], ["Rh", "2t", 0.5, 0.5, 0.2002], ["Rh", "2t", 0.5, 0.5, 0.4025], ["Cu", "1c", 0, 0, 0.5]], "relaxed_in": "r²SCAN", "starting_structure": "a calculated one from the Alexandria database"}, "values": {"unscreened_plasma_energy_of_free_electrons_eV": 5.62, "least_unscreened_plasma_energy_over_polarisations_eV": 4.18, "polarisation_of_plasmon_and_onset": "along a", "lowest_plasmon_eV": 10.51, "interband_onset_eV": null, "reflectance_percent": {"450 nm": 62, "550 nm": 62, "633 nm": 63, "650 nm": 63}, "permittivity_at_633_nm": {"ε1": -1.3, "ε2": 36}, "interband_ε2": {"0.5 eV": 75, "0.75 eV": 49, "1 eV": 43, "1.25 eV": 44, "1.5 eV": 42, "2 eV": 35, "3 eV": 23, "5 eV": 12}, "plasmonic_quality_−ε1/ε2_at_633_nm": 0.04, "colour_CIELAB": {"L*": 83, "a*": 1, "b*": 1, "C*": 1}, "sunlight_absorbed_by_an_opaque_piece_percent": 34, "daylight_through_a_10_nm_film_percent": 12, "width_of_hyperbolic_range_eV": 0.0, "absorption_of_a_small_sphere_in_water_um2_per_um3": {"400 to 700 nm": 8.9, "700 to 1350 nm": 3.3}, "mean_interband_ε2_from_800_to_2500_nm": 48}, "ground_state": {"method": "r²SCAN", "program": "dft", "energy_above_hull_meV_per_atom": 72, "magnetic_order": "none"}, "notes_on_the_results": {"notes": ["The free electrons' plasma energy is 5.62 eV (6.6 along a, 5.8 along b and 4.2 along c). The plasmon is given for light polarised along a, where the crystal conducts best. With the transitions between bands, the lowest plasmon lies at 10.51 eV, where that polarisation's ε₁ rises through zero and ε₂, with the free electrons' part, is 1.9.", "For light polarised along a, the ε₂ of the transitions between bands is already over 1 at 0.3 eV, the lowest energy that is looked at, so no onset is given. A clear window, in which it stays under 1 just above the plasmon, is looked for only where the plasmon lies under 5 eV.", "At 633 nm, by axis, ε is −3.8 + 37i along a, 0.33 + 29i along b and −0.41 + 42i along c. Depending on the polarisation, it reflects 65% along a, 59% along b and 65% along c, a contrast of 5 points by the unrounded values.", "The absorption of a small sphere of it in water has no strong, clear peak between 0.5 and 5 eV, but rises to 46 μm² per μm³ by 5 eV. The sphere's plasmon needs ε₁ near −3.5 and a small ε₂.", "From 1.77 eV to 3.40 eV, ε₁ is negative for one polarisation and positive for another, and that is the widest of several such stretches. But to count as hyperbolic it has to be larger in size than ε₂ in both, and no such range is 0.05 eV wide. Within that stretch it comes nearest at 2.68 eV, where ε is −7.4 + 25i along a, 3.9 + 24i along b and −8.3 + 37i along c."]}, "run_times": {"this_property": ["r²SCAN single point with independent-particle optics (10 atoms, 468 k-points, 234-point k-mesh for the optics, 174 bands, k·p interpolation between the k-points): 2.8 min on 4 vCPUs (AMD EPYC)."]}}